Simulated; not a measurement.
{"formula": "Ta2IrS6", "space_group": "C2/m", "property": "Bader charges", "method": {"name": "r²SCAN+rVV10, with Bader's analysis of the density", "program": "our DFT code", "known_error": "In our tests on over 100 crystals, our DFT code's and VASP's mean charges of an element differed by 0.01 e in the median, and by about 0.3 e at most, in perchlorates, where our DFT code's match a calculation with all the electrons."}, "notes": ["Sites are numbered by element in the order of the structure's list, and are given only where an element's atoms differ by 0.05 e or more.", "A Bader charge is not an oxidation state: in a salt it's usually smaller, and in an alloy it also counts how the atoms share the space.", "Our own script averages the atoms' charges, and gives any maximum of the density on a bond between two like atoms of a non-metal or metalloid to those atoms.", "Electrons between the atoms, as in an electride, count as an atom's unless the density has a maximum there.", "The values leave out spin–orbit coupling."], "structure": {"cell": {"a": 12.05, "b": 3.205, "c": 9.994, "beta": 116.5}, "sites": [["Ir", "2a", 0, 0, 0], ["Ta", "4i", 0.3172, 0, 0.7077], ["S", "4i", 0.0096, 0, 0.2371], ["S", "4i", 0.2149, 0, 0.1248], ["S", "4i", 0.3392, 0, 0.4598]], "relaxed_in": "r²SCAN+rVV10", "starting_structure": "a calculated one from the Alexandria database"}, "values": {"mean_charges_e": {"Ir": 0.28, "Ta": 2.06, "S": -0.73}, "charges_of_unlike_sites_e": {"S1": -0.68, "S2": -0.69, "S3": -0.83}, "mean_basin_volumes_Å3": {"Ir": 18.3, "Ta": 11.5, "S": 21.9}}, "ground_state": {"method": "r²SCAN+rVV10", "program": "our DFT code", "energy_above_hull_meV_per_atom": 93, "magnetic_order": "none"}, "run_times": {"this_property": ["Our DFT code, r²SCAN+rVV10 single point with Bader charges (9 atoms, 525 k-points): 25 s on 16 vCPUs (Intel Xeon)."]}}